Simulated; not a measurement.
{"formula": "LaRhPd2Ga4", "space_group": "R-3m", "property": "optical response and colour of a metal", "method": {"name": "r²SCAN", "program": "dft", "known_error": "In our tests on 21 metals, its reflectance near 633 nm missed the measured one by 4 percentage points in the median, but by 19 to 28 in copper, TiN and AuAl₂, and in an earlier test by 38 in VN."}, "notes": ["The spectrum is that of independent particles, without local fields or spin–orbit coupling. The free electrons' damping isn't calculated, but taken as 0.1 eV. The transitions between bands are smeared by 0.1 eV, and their lifetimes, which would smooth peaks and dips, are left out.", "A reflectance is a flat surface's at normal incidence, and the colour is that of its mirror reflection in daylight. They and ε are means over polarisations. The film is free-standing and has that mean ε, and the sunlight is AM1.5G. The sphere is far smaller than the wavelength, and a value for a range is a mean over photon energy.", "r²SCAN misplaces the f levels of La, so the transitions from or to them are unreliable.", "The lowest plasmon is taken as the first energy at which ε₁ rises through zero with an ε₂ under 2, or under 5 if that zero is sharp. The strongest peak of energy loss can lie far higher. Over 8 eV ε₁ often grazes zero, so the plasmon can be many eV wide, and another zero could have counted. Its energy hasn't been tested against measurement."], "structure": {"cell": {"a": 4.254, "c": 27.322}, "sites": [["La", "3a", 0, 0, 0], ["Rh", "3b", 0, 0, 0.5], ["Pd", "6c", 0, 0, 0.2314], ["Ga", "6c", 0, 0, 0.134], ["Ga", "6c", 0, 0, 0.4045]], "relaxed_in": "r²SCAN", "starting_structure": "a calculated one from the Alexandria database"}, "values": {"unscreened_plasma_energy_of_free_electrons_eV": 4.4, "least_unscreened_plasma_energy_over_polarisations_eV": 2.69, "polarisation_of_plasmon_and_onset": "across c", "lowest_plasmon_eV": 13.96, "interband_onset_eV": null, "reflectance_percent": {"450 nm": 45, "550 nm": 50, "633 nm": 51, "650 nm": 52}, "permittivity_at_633_nm": {"ε1": -1.4, "ε2": 14}, "interband_ε2": {"0.5 eV": 32, "0.75 eV": 53, "1 eV": 43, "1.25 eV": 20, "1.5 eV": 19, "2 eV": 14, "3 eV": 11, "5 eV": 7.8}, "plasmonic_quality_−ε1/ε2_at_633_nm": 0.09, "colour_CIELAB": {"L*": 76, "a*": 0, "b*": 5, "C*": 5}, "sunlight_absorbed_by_an_opaque_piece_percent": 42, "daylight_through_a_10_nm_film_percent": 31, "width_of_hyperbolic_range_eV": 0.0, "absorption_of_a_small_sphere_in_water_um2_per_um3": {"400 to 700 nm": 20, "700 to 1350 nm": 5.8}, "mean_interband_ε2_from_800_to_2500_nm": 35}, "ground_state": {"method": "r²SCAN", "program": "dft", "energy_above_hull_meV_per_atom": 71, "magnetic_order": "none"}, "notes_on_the_results": {"notes": ["The free electrons' plasma energy is 4.40 eV (5.0 across c and 2.7 along c). The plasmon is given for light polarised across c, where the crystal conducts best. That polarisation's ε₁ first rises through zero at 3.79 eV, but with an ε₂ of 7.7 that is too damped to count as a plasmon. The lowest zero that is sharp, or has little loss, is the plasmon at 13.96 eV.", "Up to 8 eV, the mean ε₂ of the transitions between bands has a local peak of 53 at 0.8 eV. For light polarised across c, the ε₂ of the transitions between bands is already over 1 at 0.3 eV, the lowest energy that is looked at, so no onset is given. A clear window, in which it stays under 1 just above the plasmon, is looked for only where the plasmon lies under 5 eV.", "At 633 nm, by axis, ε is −3.2 + 14i across c and 2.3 + 15i along c. Depending on the polarisation, it reflects 53% across c and 47% along c, a contrast of 6 points.", "The absorption of a small sphere of it in water has no strong, clear peak between 0.5 and 5 eV, but rises to 55 μm² per μm³ by 5 eV. The sphere's plasmon needs ε₁ near −3.5 and a small ε₂.", "From 2.59 eV to 3.79 eV, ε₁ is negative for one polarisation and positive for another, and that is the widest of several such stretches. But to count as hyperbolic it has to be larger in size than ε₂ in both, and no such range is 0.05 eV wide. Within that stretch it comes nearest at 3.29 eV, where ε is −2.0 + 9.2i across c and 1.7 + 7.8i along c."]}, "run_times": {"this_property": ["r²SCAN single point with independent-particle optics (8 atoms, 400 k-points, 129 bands, k·p interpolation between the k-points): 74 s on 4 vCPUs (AMD EPYC)."]}}